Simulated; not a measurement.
{"formula": "Y7CuS5", "space_group": "Cmcm", "property": "orbital make-up of the electronic states", "method": {"name": "r²SCAN, with Löwdin's projections of the states", "program": "our DFT code", "known_error": "In our tests on 61 crystals, our DFT code and VASP agreed within 0.05 eV on a centre and 1 point on a share nine times in ten, but another choice of orbitals often changes a share by 10 to 60% of itself, and typically moves a centre by 0.1 eV, or by 0.3 for an early metal's d and 0.7 for a metal's p."}, "notes": ["Our DFT code projects the states on free atoms' orbitals, made orthogonal by Löwdin's method, and our own script averages over energy, so counts and shares are approximate.", "A shell's centre is the mean energy of the middle 80% of its filled states, over all its element's atoms, and its marks are the means around their 10% and 90% points. Its count includes its share of the bonds, so a formally empty shell has one too.", "Energies are from the Fermi level, and states are counted down to −12 eV, or −17 for Y 4d and S 3p. A shell may have gaps between its marks, so its centre is a mean and needn't be a level. Weight in a distant band can pull a mark far out, and the centre too.", "Densities of states are of both spins, and are converged to about 5%, except beside narrow peaks and in dips. Those at the Fermi level are averaged over about 0.1 eV, so beside a steep edge they take in its tail.", "The rest of the states lies in shells that aren't named, such as most elements' outer s, or in no orbital, as between the atoms. Most metals' empty p shells aren't projected on, so their neighbours' counts and shares take in part of that weight.", "The d shell of Y is wide enough to take in part of the neighbours' states, so its weight in the filled states and at the Fermi level can be too high."], "structure": {"cell": {"a": 3.887, "b": 12.817, "c": 23.478}, "sites": [["Y", "4c", 0, 0.4629, 0.25], ["Y", "8f", 0, 0.0896, 0.6107], ["Y", "8f", 0, 0.1874, 0.1772], ["Y", "8f", 0, 0.3629, 0.5371], ["Cu", "4c", 0, 0.7964, 0.25], ["S", "4a", 0, 0, 0], ["S", "8f", 0, 0.2755, 0.0705], ["S", "8f", 0, 0.4516, 0.6416]], "relaxed_in": "r²SCAN", "starting_structure": "a calculated one from the Alexandria database"}, "values": {"filled_shells": {"Y 4d": {"electrons_per_atom": 2.1, "centre_eV": null, "lower_mark_eV": null, "upper_mark_eV": -0.3}, "Cu 3d": {"electrons_per_atom": 9.7, "centre_eV": -3.06, "lower_mark_eV": -3.2, "upper_mark_eV": -2.9}, "S 3p": {"electrons_per_atom": 4.6, "centre_eV": -5.43, "lower_mark_eV": -6.5, "upper_mark_eV": -4.6}}, "states_at_the_fermi_level_per_eV_per_atom": 0.52, "mean_states_per_eV_per_atom_in_ranges_from_the_fermi_level": {"−1.5 to 0 eV": 0.49, "−0.3 to 0 eV": 0.48, "0 to 0.3 eV": 0.56, "0 to 1.5 eV": 0.58}, "shares_at_the_fermi_level_percent": {"Y 4d": 80, "S 3p": 5, "Cu 3d": 2, "the rest": 12}, "states_at_the_fermi_level_per_eV_per_atom_of_its_element": {"Y 4d": 0.77, "Cu 3d": 0.14, "S 3p": 0.073}}, "ground_state": {"method": "r²SCAN", "program": "our DFT code", "energy_above_hull_meV_per_atom": 3, "magnetic_order": "none"}, "notes_on_the_results": {"notes": ["Part of Y 4d lies far down, among the s bands, which pull its lower mark down to −9.6 eV, and can pull its centre too, which comes out at −3.07 eV, so neither is given as a value.", "Within 1.5 eV of the Fermi level the density of states, per eV and atom and averaged over about 0.1 eV, is highest (0.77) at the upper end of that range. Within 1.5 eV of the Fermi level it is lowest (0.24) at the lower end of that range."]}, "run_times": {"this_property": ["Our DFT code, r²SCAN single point with density of states (26 atoms, 300 k-points, 972-point k-mesh for the density of states): 2.1 min on 16 vCPUs (AMD EPYC)."]}}